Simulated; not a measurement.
{"formula": "Ti4FeRu5", "space_group": "P4/mmm", "property": "magnetic ground state among collinear orders", "method": {"name": "r²SCAN", "program": "dft", "known_error": "On metals of V to Ni other than oxides and halides in our tests, it told rightly whether a magnet has a net moment or is an antiferromagnet in 82 of 96, made strong magnets' net moments 14% too large on average, and gave moments to 13 of 22 that have no magnetic order. Its competing phases and elements may have used any of our builds. Put on one zero, their energies agreed within 0.13 meV per atom in nine of ten, but about one magnetic run in fifty ended in another state."}, "notes": ["The moments are spins alone, and a site's is that within a sphere whose radius is about 0.4 of its atom's shortest bond.", "A label such as Ru2 counts that element's sites, in the structure's order.", "r²SCAN puts the magnetic metals Cr, Fe and Co too low in energy beside many of their compounds, so one that has been made can seem unstable, most of all where that element is among its competing phases.", "Plain r²SCAN's moments in the antiferromagnetic metals that we tested were about right where the measured ones are large, but 1 to 2 μB too high where those are about 2 μB or less. Plain r²SCAN also gives moments, small or large, to many metals that have no magnetic order."], "caution": "Some of these results are doubtful; see the notes after them.", "values": {"magnetic_order": "antiferromagnetic", "kind_of_order_is_decided_in_this_method": false, "net_moment_μB_per_formula_unit": 0.0, "site_moments_μB": {"Fe": [3.43, -3.43], "Ru2": [0.57, -0.57]}, "list_of_orders": [{"order": "the ground state's order (spins opposed in none of the Fe–Fe pairs at 3.06 Å, none at 4.33 Å and all at 15.15 Å)", "energy_meV_per_magnetic_atom": -4.5}, {"order": "spins opposed in none of the Fe–Fe pairs at 3.06 Å, none at 4.33 Å and half at 15.15 Å", "energy_meV_per_magnetic_atom": -1.6}, {"order": "parallel spins", "energy_meV_per_magnetic_atom": 0}, {"order": "spins opposed in 1/4 of the Fe–Fe pairs at 3.06 Å, half at 4.33 Å and none at 15.15 Å", "energy_meV_per_magnetic_atom": 115}, {"order": "spins opposed in all of the Fe–Fe pairs at 3.06 Å, none at 4.33 Å and none at 15.15 Å", "energy_meV_per_magnetic_atom": 209}]}, "structure": {"cell": {"a": 3.06, "c": 15.16}, "sites": [["Ti", "2g", 0, 0, 0.194], ["Ti", "2g", 0, 0, 0.3979], ["Fe", "1a", 0, 0, 0], ["Ru", "1d", 0.5, 0.5, 0.5], ["Ru", "2h", 0.5, 0.5, 0.0974], ["Ru", "2h", 0.5, 0.5, 0.2985]], "relaxed_in": "r²SCAN", "starting_structure": "a calculated one from the Alexandria database"}, "ground_state": {"method": "r²SCAN", "program": "dft", "energy_above_hull_meV_per_atom": 8}, "notes_on_the_results": {"notes": ["By their coarse meshes of k-points, the list's energies can be several meV off.", "The magnetic order is undecided, since the lowest states are too close to rank with confidence. One of them has a net moment of 4.4 μB per formula unit, and the values are for another. Spins are parallel out to 13.68 Å, and opposed in all of the Fe–Fe pairs at 15.16 Å and in none at 15.30 Å. The spins form alternating (001) layers, 15.2 Å apart.", "This is the lowest state found from 11 collinear starts. The list's distances and energies, per Fe, are from rougher runs with fewer k-points, on the structure relaxed from parallel spins. With the two compared states relaxed and with the full k-points, this state lies 2.7 meV per Fe below parallel spins. The list leaves out further states, from +151 up."]}}